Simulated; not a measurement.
{"formula": "Cs3Ce2BiTe6", "space_group": "C2/m", "property": "refractive index and optical absorption", "method": {"name": "r²SCAN+rVV10 by independent particles, moved to HSE06's gap, without excitons, local fields, phonons or spin–orbit coupling", "program": "dft", "known_error": "We have no test on magnets, and in our tests on 54 other crystals with direct gaps over 1.2 eV, it missed the refractive index measured below the gap by 3% on average."}, "notes": ["Spin–orbit coupling, which is left out, splits a partly filled f shell, and may change the gap and this spectrum markedly.", "The onsets share the error of HSE06's gap. We have no test on such magnets, and in our tests on 44 magnetic insulators of 3d metals HSE06 missed the measured gap by 0.7 eV on average.", "The remaining notes are on the crystal's structure and ground state.", "r²SCAN leaves the 4f electron of trivalent Ce at the Fermi level, which can make an insulator a metal. A partly filled 4f shell has several states in r²SCAN, and a calculation can end in one that is up to 0.1 eV per atom above the lowest.", "With spin–orbit coupling a gap in r²SCAN+rVV10 is usually too narrow, so it needn't be nearer the real one than the gap without.", "r²SCAN+rVV10 can choose the wrong magnetic order, or give one to a crystal that really has none."], "caution": "Some of these results are doubtful; see the notes after them.", "structure": {"cell": {"a": 8.072, "b": 13.985, "c": 9.248, "beta": 106.93}, "sites": [["Cs", "2a", 0, 0, 0], ["Cs", "4g", 0, 0.332, 0], ["Ce", "4h", 0, 0.1665, 0.5], ["Bi", "2d", 0, 0.5, 0.5], ["Te", "4i", 0.2362, 0, 0.6966], ["Te", "8j", 0.23, 0.3353, 0.6958]], "relaxed_in": "r²SCAN+rVV10", "starting_structure": "a calculated one from the Alexandria database"}, "values": {"refractive_index_at_long_wavelengths": 2.36, "electronic_permittivity": 5.59, "refractive_index_at_589_nm": 2.5, "refractive_index_at_589_nm_by_polarisation": {"perpendicular to the ab plane": 2.39, "at 39° from b": 2.55, "at 39° from a": 2.55}, "birefringence_at_long_wavelengths": 0.124, "birefringence_at_589_nm": 0.161, "abbe_number": 13, "onset_of_direct_absorption_at_1_per_μm_eV": 3.85, "onset_above_band_gap_eV": 1.16, "onset_of_direct_absorption_at_10_per_μm_eV": 4.04, "direct_absorption_at_589_nm_per_μm": 0, "efficiency_of_an_ideal_solar_cell_0.5_μm_thick_by_direct_absorption_percent": 1.3}, "ground_state": {"method": "r²SCAN+rVV10", "program": "dft", "energy_above_hull_meV_per_atom": 6, "magnetic_order": "antiferromagnetic", "kind_of_order_is_decided_in_this_method": false}, "notes_on_the_results": {"notes": ["Every transition is moved up by 1.77 eV, which makes the least direct gap 2.80 eV, as in HSE06. The band gap in HSE06 is 2.70 eV, and without phonons nothing is absorbed between the two.", "The transition across r²SCAN+rVV10's least direct gap is forbidden or nearly so: its Kane energy 2|p|²/m is under 0.01 eV. The first transition at that point whose mean Kane energy is 1 eV or more lies 1.75 eV higher.", "Direct absorption that is under 1 per μm, but can still matter in a thick piece, begins at the least direct gap of 2.80 eV.", "Some polarisation reaches 1 per μm at 3.39 eV, but from 3.47 to 3.83 eV none does, and only at 3.93 eV do they all. The first polarisation lies at 31° from a and the last nearly perpendicular to the ab plane, 88° apart. In between, the strongest absorption falls back to 0.33 per μm, at 3.75 eV.", "Up to 10 eV, the mean ε₂, smoothed by 0.1 eV, has peaks of 16 at 4.9 eV and 6.9 at 6.8 eV.", "Sunlight (AM1.5G) offers 4.0 mA/cm² above the band gap of 2.70 eV, of which a film 500 nm thick on a mirror, with no reflection at its front, absorbs 0.6 by direct transitions. With only the radiative loss of a perfect absorber with that gap, a film's efficiency would be 1.3%. That is as uncertain as the absorption near the edge.", "The shift exceeds the gap that it corrects, so the strength of the absorption near the edge is uncertain. Where that absorption is strong, the index is uncertain too, even at long wavelengths. In a magnet one shift for all transitions is crude, and those within an ion's own shell, which colour many such crystals, are missing. With Bi, spin–orbit coupling could lower the edge by anything from almost nothing to about 1.2 eV, and no value from this spectrum is corrected for that. If p, d or f levels of Bi and Te form a band edge, spin–orbit coupling mixes them, which can brighten a weak or forbidden transition, though not one that parity forbids, and can shrink the spread between polarisations. r²SCAN+rVV10 misplaces the f levels of Ce, so the transitions from or to them are unreliable.", "A weaker band lies below the main absorption, and the onset at 1 per μm may be either's.", "The remaining notes are on the crystal's structure and ground state.", "The magnetic order is undecided, since the lowest states are too close to rank with confidence.", "The ground state's band edges weren't searched for again with spin–orbit coupling, so its gap with that may be too wide.", "Beside the open 4f shell of trivalent Ce, the gap in r²SCAN+rVV10 usually opens at the 4f levels, and one of this size was typically a third of HSE06's in our tests."]}, "run_times": {"this_property": ["HSE06 single point with band energies (24 atoms, 6 k-points, bands at 6 k-points, spin-polarised): 16 min on 32 vCPUs (Intel Xeon).", "r²SCAN+rVV10 single point with independent-particle optics, with its SCF unconverged, 2 runs (24 atoms, 48 k-points, spin-polarised): 19 min (1 k-point for the optics, 91 empty bands) and 21 min (213 empty bands) on 16 vCPUs (Intel Xeon).", "r²SCAN+rVV10 single point with independent-particle optics, 2 runs (24 atoms, 48 k-points, spin-polarised): 12 min (1 k-point for the optics, 91 empty bands) and 2.0 h (213 empty bands, k·p interpolation between the k-points) on 16 vCPUs (Intel Xeon).", "Together these used 54 vCPU-hours."]}}